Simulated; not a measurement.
{"formula": "NH4K5Zn4Sn5S17", "space_group": "I-4m2", "property": "electric field gradients and quadrupole couplings", "method": {"name": "r²SCAN+rVV10", "program": "dft", "known_error": "In our tests on 74 crystals, 83 quadrupole couplings of various elements lay typically 10% from the measured ones, and within 25% four times in five, though small ones can be far off."}, "notes": ["The gradients are for atoms at rest. Vzz is the tensor's principal value of largest size. A coupling is the size of eQVzz/h, for the isotope's tabulated quadrupole moment Q (Stone, IAEA, INDC(NDS)-0833, 2021). A site's number counts its element's sites in the structure's order.", "Spin–orbit coupling is left out, which can move the gradients at and beside Sn. In our tests it moved some heavy elements' by next to nothing, and Bi's in Bi₂Se₃ by over half.", "Our tests had no ²H, and no ¹⁴N in a molecule. Where water or a CH₃, NH₃ or NH₄ group turns, a measured coupling is an average, and can be far smaller.", "The remaining notes are on the crystal's structure and ground state.", "The gap in r²SCAN+rVV10 is typically 20 to 30% too narrow, by our tests."], "structure": {"cell": {"a": 13.813, "c": 9.343}, "sites": [["K", "2a", 0, 0, 0], ["K", "8g", 0.2636, 0.2636, 0], ["Zn", "8i", 0.1386, 0, 0.3583], ["Sn", "2c", 0, 0.5, 0.25], ["Sn", "8i", 0.224, 0, 0.7285], ["N", "2d", 0, 0.5, 0.75], ["H", "8i", 0.44, 0, 0.1855], ["S", "2b", 0, 0, 0.5], ["S", "8i", 0.2825, 0, 0.4886], ["S", "8i", 0.3585, 0, 0.9022], ["S", "16j", 0.1363, 0.1428, 0.7872]], "relaxed_in": "r²SCAN+rVV10", "starting_structure": "a measured one from the Crystallography Open Database"}, "values": {"sites": {"K1": {"Vzz_1e21_V_per_m2": 0.36, "asymmetry": 0.0, "isotope": "39K", "quadrupole_coupling_size_MHz": 0.525, "highest_NQR_line_MHz": 0.263}, "K2": {"Vzz_1e21_V_per_m2": 1.38, "asymmetry": 0.01, "isotope": "39K", "quadrupole_coupling_size_MHz": 2.02, "highest_NQR_line_MHz": 1.01}, "Zn": {"Vzz_1e21_V_per_m2": 1.82, "asymmetry": 0.22, "isotope": "67Zn", "quadrupole_coupling_size_MHz": 5.37, "highest_NQR_line_MHz": 1.6}, "Sn1": {"Vzz_1e21_V_per_m2": 2.07, "asymmetry": 0.0}, "Sn2": {"Vzz_1e21_V_per_m2": 11.5, "asymmetry": 0.05}, "N": {"Vzz_1e21_V_per_m2": 0.068, "asymmetry": 0.0, "Vzz_axis": "along c", "isotope": "14N", "quadrupole_coupling_size_MHz": 0.033, "highest_NQR_line_MHz": 0.025}, "H": {"Vzz_1e21_V_per_m2": 3.14, "asymmetry": 0.0, "isotope": "2H", "quadrupole_coupling_size_MHz": 0.217, "highest_NQR_line_MHz": 0.163}, "S1": {"Vzz_1e21_V_per_m2": -0.7, "asymmetry": 0.0, "isotope": "33S", "quadrupole_coupling_size_MHz": 1.18, "highest_NQR_line_MHz": 0.589}, "S2": {"Vzz_1e21_V_per_m2": 14.1, "asymmetry": 0.74, "isotope": "33S", "quadrupole_coupling_size_MHz": 23.7, "highest_NQR_line_MHz": 12.9}, "S3": {"Vzz_1e21_V_per_m2": -16.4, "asymmetry": 0.52, "isotope": "33S", "quadrupole_coupling_size_MHz": 27.5, "highest_NQR_line_MHz": 14.3}, "S4": {"Vzz_1e21_V_per_m2": 13.6, "asymmetry": 0.64, "isotope": "33S", "quadrupole_coupling_size_MHz": 22.9, "highest_NQR_line_MHz": 12.2}}}, "ground_state": {"method": "r²SCAN+rVV10", "program": "dft", "energy_above_hull_meV_per_atom": 17, "magnetic_order": "none"}, "notes_on_the_results": {"notes": ["By Löwdin's projections, N's p orbital along the axis of Vzz holds 1.40 electrons, and the two across it 1.40 each on average. These counts move charge from anions to cations, so they compare only between sites with like neighbours, and to about 0.03 electron. In our tests an imbalance of under 0.2 electron followed the gradient poorly."]}, "run_times": {"this_property": ["r²SCAN+rVV10 single point with electric field gradients (36 atoms, 45 k-points): 30 s on 16 vCPUs (AMD EPYC).", "r²SCAN+rVV10 single point (36 atoms, 45 k-points): 37 s on 16 vCPUs (AMD EPYC).", "Together these used 18 vCPU-minutes."]}}